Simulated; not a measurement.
{"formula": "NbFeSi", "space_group": "Pnma", "property": "relaxed structure and formation energy", "method": {"name": "r²SCAN", "program": "dft", "known_error": "On magnetic metals in our tests, it missed measured formation enthalpies by 0.08 eV per atom and volumes by 2% on average. Its competing phases and elements may have used any of our builds. Put on one zero, their energies agreed within 0.13 meV per atom in nine of ten, but about one magnetic run in fifty ended in another state."}, "notes": ["A learned potential took the relaxation's first steps, and DFT finished it. No distortion of lower symmetry was looked for, except any that an order of spins or orbitals brings, so the crystal may be unstable against one.", "The hull is built from a list of measured and predicted phases of these elements, in the same method. Most of those were relaxed by a learned potential and then loosely by DFT, which in a few left the potential's cell as it was.", "In our tests the cohesive energies of 22 transition metals missed by 0.4 eV per atom on average, and a compound carries its elements' errors in proportion.", "The states at the Fermi level are averaged over about 0.1 eV.", "The formation energy is relative to bcc Nb, ferromagnetic bcc Fe and diamond Si.", "The relaxed crystal is itself among the listed phases, one from the Materials Project.", "r²SCAN puts the magnetic metals Cr, Fe and Co too low in energy beside many of their compounds, so one that has been made can seem unstable, most of all where that element is among its competing phases. In our tests, the formation energies of CoSb, Co₂P, Zr₂Co, HfCo₂, FeGe, FeSi and Cr₃Si lay about 0.1 to 0.2 eV per atom above measured ones, but those of Pt's alloys with Cr or Fe (CrPt₃, FePt, FePt₃ and Fe₃Pt) lay about as far below.", "r²SCAN can give a metal moments that are too large, or that the real one lacks, and can choose the wrong order."], "values": {"formation_energy_eV_per_atom": -0.565, "energy_above_hull_meV_per_atom": 0, "cohesive_energy_eV_per_atom": 5.82, "band_gap_eV": 0.0, "states_at_fermi_level_per_eV_per_atom": 0.59, "unenhanced_sommerfeld_coefficient_mJ_per_K2_per_mol_of_atoms": 1.39, "density_g_per_cm3": 7.06, "volume_Å3_per_atom": 13.87, "magnetic_order": "antiferromagnetic", "kind_of_order_is_decided_in_this_method": true, "net_moment_μB_per_formula_unit": 0.0, "dimensions_of_bonding": 3, "is_polar": false, "nearest_neighbours_Å": {"Fe–Si": 2.36, "Nb–Si": 2.6}, "neighbours": {"Nb": "5 Si (2 at 2.60, 2 at 2.64 and 1 at 2.67 Å), 6 Fe at 2.84 to 3.05 Å and 4 Nb (2 at 3.09 and 2 at 3.40 Å)", "Fe": "4 Si (2 at 2.36, 1 at 2.40 and 1 at 2.43 Å), 2 Fe at 2.63 Å and 6 Nb at 2.84 to 3.05 Å [distorted cuboctahedron]", "Si": "4 Fe (2 at 2.36, 1 at 2.40 and 1 at 2.43 Å) and 5 Nb (2 at 2.60, 2 at 2.64 and 1 at 2.67 Å)"}, "shortest_distances_of_other_pairs_Å": {"Si–Si": 3.52}, "lowest_mixture_of_other_formulas": [{"formula": "Nb5Fe4Si4", "space_group": "I4/m", "share_of_atoms": 0.736, "formation_energy_eV_per_atom": -0.537, "structure_is_by_analogy": true}, {"formula": "Nb4Fe4Si7", "space_group": "I4/mmm", "share_of_atoms": 0.189, "formation_energy_eV_per_atom": -0.528, "structure_is_from": "the Materials Project"}, {"formula": "Fe3Si", "space_group": "Pm-3n", "share_of_atoms": 0.075, "formation_energy_eV_per_atom": -0.217, "structure_is_from": "our own calculations"}], "energy_above_that_mixture_meV_per_atom": -54}, "structure": {"cell": {"a": 6.33, "b": 3.517, "c": 7.475}, "sites": [["Nb", "4c", 0.0342, 0.25, 0.1677], ["Fe", "4c", 0.1355, 0.25, 0.5623], ["Si", "4c", 0.2654, 0.25, 0.8683]], "relaxed_in": "r²SCAN", "before_relaxation": {"source": "a calculated one from the Materials Project", "space_group": "Pnma", "cell": {"a": 6.231, "b": 3.683, "c": 7.133}, "sites": [["Nb", "4c", 0.0243, 0.25, 0.1821], ["Fe", "4c", 0.141, 0.25, 0.5603], ["Si", "4c", 0.2717, 0.25, 0.8778]]}}, "notes_on_the_results": {"notes": ["The Fe₃Si in the mixture lies 15 meV per atom below a measured form, which is in space group Fm-3m (COD 9015475).", "Learned potentials relaxed some other structures of this formula and put them higher, and DFT didn't calculate them, so one may still be lower. The nearest are in space groups P-62m and Cmcm, and are estimated to lie about 30 and 50 meV per atom higher."]}, "run_times": {"relaxation_and_ground_state": ["The learned potential PET-OMat, first guess at the structure, which DFT may not use (12 atoms): 15 s on 4 vCPUs (AMD EPYC).", "r²SCAN single point, 2 runs (12 atoms): 10 s (280 k-points, light settings) and 13 s (60 k-points, spin-polarised) on 4 vCPUs (AMD EPYC).", "r²SCAN single point, 36 runs (spin-polarised): from 5 s (12 atoms, 270 k-points, light settings) to 45 s (24 atoms, 189 k-points, light settings) on 16 vCPUs, summing to 10 min.", "r²SCAN relaxation, 8 runs (spin-polarised): from 14 s (12 atoms, 240 k-points, 4 steps) to 78 s (24 atoms, 126 k-points, 8 steps) on 16 vCPUs (AMD EPYC), summing to 4.8 min.", "r²SCAN single point with band energies (12 atoms, 540 k-points, bands at 374 k-points, spin-polarised): 35 s on 16 vCPUs (AMD EPYC).", "Together these used 4.3 vCPU-hours."]}}